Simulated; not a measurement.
{"series": "Wet etching by NH₃, with 3 further water molecules: Si–F, with OH or OSiH₃ on the centre", "what_changes": "the number of OSiH₃ groups on the centre", "about": "These values are gathered from the members' own records, and the series may have further members that aren't given here. A pair of members is compared in the methods that have both. The methods disagree on it if two put it in opposite orders, each by more than any stated margin, and it's otherwise too close to tell if one is within that margin. Signs are counted likewise. A percentage is null where the mean size is within the margin. Agreement between methods doesn't show that they're right.", "quantities": [{"quantity": "the free-energy barrier at 25 °C, in kJ/mol, as the largest rise from the separate reactants, their complex or an intermediate", "methods_and_checks": ["Each cluster is a free molecule, whose name gives the bond that breaks after a dash, or as atoms 1 and 2 of its SMILES, and one step's rate isn't a film's etch rate. The functionals' values are def2-TZVPD single points by PySCF 2.15.1, in SMD water unless another continuum is named, on B3LYP-D4's structures, which a learned potential proposed, and with B3LYP-D4's vibrations. Any CCSD(T) is Psi4 1.11's DLPNO, with MP2's correction to the basis limit and ωB97M-V's solvation. The separate reactants are the cluster alone, and the etchant with its waters, each at 1 mol/L but for water, which is pure. Every method's barrier is along the path whose top is the lowest found by ωB97M-V, though it may start from a minimum beside that path, and every method's highest free energy is on that same path, which needn't be the lowest by the other methods. These calculations missed their check against measurements. ωB97M-V's barriers are 13 kJ/mol (17%) off on average for molecules in water, and order 49 of 53 clearly different pairs rightly, but its differences are about as far off as the measured ones are large. Against films' etch rates it's 27 kJ/mol (30%) off for Si, Ge and their compounds, and 44 (54%) too low for metals' oxides. It orders only 24 of 35 clear pairs of films rightly, and wrongly makes nitride faster than silica in dilute HF, and Ge slower than Si in H₂O₂."], "members": [{"member": "Si(OH)₃–F", "note": "Associative.", "ωB97M-V": 71.4, "PBE0-D3(BJ)": 69.4, "r²SCAN-D4": 62.1, "LC-ωPBE-D3(BJ)": 70.7, "CCSD(T)": 82.2, "ωB97M-V in C-PCM": 74.6}, {"member": "Si(OSiH₃)₃–F", "note": "Associative.", "ωB97M-V": 88.9, "PBE0-D3(BJ)": 91.6, "r²SCAN-D4": 86.4, "LC-ωPBE-D3(BJ)": 89.2, "ωB97M-V in C-PCM": 99.5}], "agreement": {"margin": 4.0, "all methods": {"on_each_member's_sign": {"agree": 2, "disagree": 0}, "on_each_pair's_order": {"agree": 1, "disagree": 0}}, "PBE0-D3(BJ) against ωB97M-V": {"on_each_member's_sign": {"agree": 2, "disagree": 0}, "on_each_pair's_order": {"agree": 1, "disagree": 0}, "mean_difference": 0.35, "mean_absolute_difference_as_percent_of_the_mean_size": 2.9, "mean_absolute_difference_in_changes_between_members_as_percent_of_their_mean_size": 26.9}, "r²SCAN-D4 against ωB97M-V": {"on_each_member's_sign": {"agree": 2, "disagree": 0}, "on_each_pair's_order": {"agree": 1, "disagree": 0}, "mean_difference": -5.9, "mean_absolute_difference_as_percent_of_the_mean_size": 7.4, "mean_absolute_difference_in_changes_between_members_as_percent_of_their_mean_size": 38.9}, "LC-ωPBE-D3(BJ) against ωB97M-V": {"on_each_member's_sign": {"agree": 2, "disagree": 0}, "on_each_pair's_order": {"agree": 1, "disagree": 0}, "mean_difference": -0.2, "mean_absolute_difference_as_percent_of_the_mean_size": 0.6, "mean_absolute_difference_in_changes_between_members_as_percent_of_their_mean_size": 5.7}, "ωB97M-V in C-PCM against ωB97M-V": {"on_each_member's_sign": {"agree": 2, "disagree": 0}, "on_each_pair's_order": {"agree": 1, "disagree": 0}, "mean_difference": 6.9, "mean_absolute_difference_as_percent_of_the_mean_size": 8.6, "mean_absolute_difference_in_changes_between_members_as_percent_of_their_mean_size": 42.3}}}, {"quantity": "the path's highest free energy above the separate reactants at 25 °C, in kJ/mol", "methods_and_checks": ["Each cluster is a free molecule, whose name gives the bond that breaks after a dash, or as atoms 1 and 2 of its SMILES, and one step's rate isn't a film's etch rate. The functionals' values are def2-TZVPD single points by PySCF 2.15.1, in SMD water unless another continuum is named, on B3LYP-D4's structures, which a learned potential proposed, and with B3LYP-D4's vibrations. Any CCSD(T) is Psi4 1.11's DLPNO, with MP2's correction to the basis limit and ωB97M-V's solvation. The separate reactants are the cluster alone, and the etchant with its waters, each at 1 mol/L but for water, which is pure. Every method's barrier is along the path whose top is the lowest found by ωB97M-V, though it may start from a minimum beside that path, and every method's highest free energy is on that same path, which needn't be the lowest by the other methods. These calculations missed their check against measurements. ωB97M-V's barriers are 13 kJ/mol (17%) off on average for molecules in water, and order 49 of 53 clearly different pairs rightly, but its differences are about as far off as the measured ones are large. Against films' etch rates it's 27 kJ/mol (30%) off for Si, Ge and their compounds, and 44 (54%) too low for metals' oxides. It orders only 24 of 35 clear pairs of films rightly, and wrongly makes nitride faster than silica in dilute HF, and Ge slower than Si in H₂O₂."], "members": [{"member": "Si(OH)₃–F", "ωB97M-V": 71.4, "PBE0-D3(BJ)": 69.4, "r²SCAN-D4": 62.1, "LC-ωPBE-D3(BJ)": 70.7, "CCSD(T)": 82.2, "ωB97M-V in C-PCM": 74.6}, {"member": "Si(OSiH₃)₃–F", "ωB97M-V": 88.9, "PBE0-D3(BJ)": 91.6, "r²SCAN-D4": 86.4, "LC-ωPBE-D3(BJ)": 89.2, "ωB97M-V in C-PCM": 99.5}], "agreement": {"margin": 4.0, "all methods": {"on_each_member's_sign": {"agree": 2, "disagree": 0}, "on_each_pair's_order": {"agree": 1, "disagree": 0}}, "PBE0-D3(BJ) against ωB97M-V": {"on_each_member's_sign": {"agree": 2, "disagree": 0}, "on_each_pair's_order": {"agree": 1, "disagree": 0}, "mean_difference": 0.35, "mean_absolute_difference_as_percent_of_the_mean_size": 2.9, "mean_absolute_difference_in_changes_between_members_as_percent_of_their_mean_size": 26.9}, "r²SCAN-D4 against ωB97M-V": {"on_each_member's_sign": {"agree": 2, "disagree": 0}, "on_each_pair's_order": {"agree": 1, "disagree": 0}, "mean_difference": -5.9, "mean_absolute_difference_as_percent_of_the_mean_size": 7.4, "mean_absolute_difference_in_changes_between_members_as_percent_of_their_mean_size": 38.9}, "LC-ωPBE-D3(BJ) against ωB97M-V": {"on_each_member's_sign": {"agree": 2, "disagree": 0}, "on_each_pair's_order": {"agree": 1, "disagree": 0}, "mean_difference": -0.2, "mean_absolute_difference_as_percent_of_the_mean_size": 0.6, "mean_absolute_difference_in_changes_between_members_as_percent_of_their_mean_size": 5.7}, "ωB97M-V in C-PCM against ωB97M-V": {"on_each_member's_sign": {"agree": 2, "disagree": 0}, "on_each_pair's_order": {"agree": 1, "disagree": 0}, "mean_difference": 6.9, "mean_absolute_difference_as_percent_of_the_mean_size": 8.6, "mean_absolute_difference_in_changes_between_members_as_percent_of_their_mean_size": 42.3}}}, {"quantity": "the free energy of the whole reaction with the neutral reagent, between separate molecules with no explicit water at 25 °C, in kJ/mol", "methods_and_checks": ["Each cluster is a free molecule, whose name gives the bond that breaks after a dash, or as atoms 1 and 2 of its SMILES, and one step's rate isn't a film's etch rate. The functionals' values are def2-TZVPD single points by PySCF 2.15.1, in SMD water unless another continuum is named, on B3LYP-D4's structures, which a learned potential proposed, and with B3LYP-D4's vibrations. Any CCSD(T) is Psi4 1.11's DLPNO, with MP2's correction to the basis limit and ωB97M-V's solvation. The separate reactants are the cluster alone, and the etchant with its waters, each at 1 mol/L but for water, which is pure.", "Against eight measured equilibria, ωB97M-V's net reactions are 28 kJ/mol (109%) too favourable for the four in which HF replaces a borate's OH, and 6 (47%) off on average for the rest.", "Against the NBS tables (Wagman et al., J. Phys. Chem. Ref. Data 11, Suppl. 2, 1982), ωB97M-V in SMD hydrates a lone HF 14 kJ/mol (43%) too weakly, and a water 4 kJ/mol (16%) too strongly, which by itself makes the side with HF too high."], "members": [{"member": "Si(OH)₃–F", "ωB97M-V": 78.5, "PBE0-D3(BJ)": 75.1, "r²SCAN-D4": 83.5, "LC-ωPBE-D3(BJ)": 74.2, "CCSD(T)": 80.0, "ωB97M-V in C-PCM": 81.8}, {"member": "Si(OSiH₃)₃–F", "ωB97M-V": 76.4, "PBE0-D3(BJ)": 72.3, "r²SCAN-D4": 81.4, "LC-ωPBE-D3(BJ)": 71.0, "CCSD(T)": 79.2, "ωB97M-V in C-PCM": 80.8}], "agreement": {"margin": 4.0, "all methods": {"on_each_member's_sign": {"agree": 2, "disagree": 0}, "on_each_pair's_order": {"agree": 0, "disagree": 0, "too_close_to_tell": 1}}, "PBE0-D3(BJ) against ωB97M-V": {"on_each_member's_sign": {"agree": 2, "disagree": 0}, "on_each_pair's_order": {"agree": 0, "disagree": 0, "too_close_to_tell": 1}, "mean_difference": -3.75, "mean_absolute_difference_as_percent_of_the_mean_size": 4.8, "mean_absolute_difference_in_changes_between_members_as_percent_of_their_mean_size": null}, "r²SCAN-D4 against ωB97M-V": {"on_each_member's_sign": {"agree": 2, "disagree": 0}, "on_each_pair's_order": {"agree": 0, "disagree": 0, "too_close_to_tell": 1}, "mean_difference": 5.0, "mean_absolute_difference_as_percent_of_the_mean_size": 6.5, "mean_absolute_difference_in_changes_between_members_as_percent_of_their_mean_size": null}, "LC-ωPBE-D3(BJ) against ωB97M-V": {"on_each_member's_sign": {"agree": 2, "disagree": 0}, "on_each_pair's_order": {"agree": 0, "disagree": 0, "too_close_to_tell": 1}, "mean_difference": -4.85, "mean_absolute_difference_as_percent_of_the_mean_size": 6.3, "mean_absolute_difference_in_changes_between_members_as_percent_of_their_mean_size": null}, "CCSD(T) against ωB97M-V": {"on_each_member's_sign": {"agree": 2, "disagree": 0}, "on_each_pair's_order": {"agree": 0, "disagree": 0, "too_close_to_tell": 1}, "mean_difference": 2.15, "mean_absolute_difference_as_percent_of_the_mean_size": 2.8, "mean_absolute_difference_in_changes_between_members_as_percent_of_their_mean_size": null}, "ωB97M-V in C-PCM against ωB97M-V": {"on_each_member's_sign": {"agree": 2, "disagree": 0}, "on_each_pair's_order": {"agree": 0, "disagree": 0, "too_close_to_tell": 1}, "mean_difference": 3.85, "mean_absolute_difference_as_percent_of_the_mean_size": 5.0, "mean_absolute_difference_in_changes_between_members_as_percent_of_their_mean_size": null}}}]}